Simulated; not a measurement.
{"formula": "CuGa4", "space_group": "Cmmm", "property": "electric field gradients and quadrupole couplings", "method": {"name": "r²SCAN", "program": "dft", "known_error": "In our tests on 74 crystals, 83 quadrupole couplings of various elements lay typically 10% from the measured ones, and within 25% four times in five, though small ones can be far off."}, "notes": ["The gradients are for atoms at rest. Vzz is the tensor's principal value of largest size. A coupling is the size of eQVzz/h, for the isotope's tabulated quadrupole moment Q (Stone, IAEA, INDC(NDS)-0833, 2021)."], "caution": "Some of these results are doubtful; see the notes after them.", "values": {"sites": {"Cu": {"Vzz_1e21_V_per_m2": 0.35, "asymmetry": 0.48, "Vzz_axis": "along b", "isotope": "63Cu", "quadrupole_coupling_size_MHz": 1.88, "highest_NQR_line_MHz": 0.974}, "Ga": {"Vzz_1e21_V_per_m2": -3.58, "asymmetry": 0.43, "isotope": "69Ga", "quadrupole_coupling_size_MHz": 14.8, "highest_NQR_line_MHz": 7.63}}}, "structure": {"cell": {"a": 5.78, "b": 10.824, "c": 2.726}, "sites": [["Cu", "2a", 0, 0, 0], ["Ga", "8q", 0.2224, 0.3688, 0.5]], "relaxed_in": "r²SCAN", "starting_structure": "a calculated one from the Alexandria database"}, "ground_state": {"method": "r²SCAN", "program": "dft", "energy_above_hull_meV_per_atom": 65, "magnetic_order": "none"}, "notes_on_the_results": {"notes": ["At Cu, a coarser mesh of k-points changes the gradient by 12%.", "By Löwdin's projections, Cu's d orbitals hold 9.67 electrons, and dxy + dx²−y² − (dxz + dyz)/2 − dz² is −0.01, with z along the axis of Vzz. These counts move charge from anions to cations, so they compare only between sites with like neighbours, and to about 0.03 electron. A positive imbalance makes Vzz more positive, but uneven p orbitals, which aren't counted, often outweigh it.", "At Ga, a coarser mesh of k-points may change the gradient by up to a quarter, or by 0.04 × 10²¹ V/m² where it is small.", "The remaining notes are on the crystal's structure and ground state.", "The crystal's relaxation began in space group C2/c with 10 atoms in the primitive cell, and ended within 0.03 Å of the higher symmetry of space group Cmmm."]}, "run_times": {"this_property": ["r²SCAN single point with electric field gradients (5 atoms, 4,608 k-points): 15 s on 16 vCPUs (AMD EPYC).", "r²SCAN single point with electric field gradients (5 atoms, 2,176 k-points): 31 s on 4 vCPUs (Intel Xeon).", "r²SCAN single point (5 atoms, 1,080 k-points): 25 s on 4 vCPUs (AMD EPYC).", "Together these used 7.7 vCPU-minutes."]}}